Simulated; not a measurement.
{"material": "amorphous Al₅₂Ca₃₅Si₁₃ oxide", "family": "silicate glasses and oxynitrides", "design": {"base": "Al", "second": "Ca", "second_percent": 35, "third": "Si", "third_percent": 13, "fourth": null, "fourth_percent": 0, "nitrogen": 0}, "nominal_atomic_percent": {"Al": 21.76, "Ca": 14.64, "O": 58.16, "Si": 5.44}, "method": "One cell of this glass, which learned potentials quenched from the melt and DFT then relaxed. One cell's values scatter about the glass's. Springs kept the hot anions from pairing. So fast a quench leaves more disorder than a real glass has, and the composition may really crystallise or unmix. VASP then calculated the cells in r²SCAN+rVV10 at one k-point, without spin. A cell counts as relaxed if no force is over 0.15 eV/Å. A learned potential proposes how the ions follow a strain or a field, and directions in which it slides are pinned. That can leave one cell's modulus a fifth too high. The moduli are Voigt's averages, an upper bound. Neighbours are counted within 1.32 times the cation's usual distance to its three nearest anions, and their means are over the cations. The mean bond length averages each kind of bond's median. The formation energy is from the elements' crystals and molecules, whose runs had their own cutoff and k-meshes, with no correction. The electrons' responses are plain r²SCAN's. The spectrum is of independent electrons on a finer mesh, with the empty bands raised by HSE06's shift. Tauc's line is fitted where α is 30,000 to 200,000 per cm, and no gap is given where it ends well below the cells' lowest transitions. The index is at 633 nm, from ε∞ in a finite field, with that spectrum's dispersion.", "check_against_measurements": {"summary": "Against measurements on dense films and bulk glasses of oxides and oxynitrides, this method's mean error, and its root-mean-square error in a change, were: density 1% low and 5% (45 cases); Young's modulus 18% low and 21% (29 cases); index 1% high and 3% (34 cases); dielectric constant κ 3% low and 37% (76 cases); Tauc gap 13% low and 23% (31 cases, and 1 with no value). Over amorphous materials of all sorts, they were 1% high and 2% for 50 bond lengths, and 1% high and 13% for 53 coordination numbers. No formation energy or thermal conductivity was compared.", "properties": {"density": {"bar": "met", "least_change_taken_as_resolved": "12%"}, "Young's modulus": {"bar": "missed, with an error in a change of 21% (23% among films), against a bar of 11% and 64% for predicting no change", "least_change_taken_as_resolved": "26%"}, "refractive index": {"bar": "missed, with an error in a change of 4.1% among films, against a bar of 3.5% and 19% for predicting no change", "least_change_taken_as_resolved": "7%"}, "dielectric constant κ": {"bar": "missed, with an error in a change of 37% (45% among films), against a bar of 15% and 90% for predicting no change", "least_change_taken_as_resolved": "45%"}, "Tauc gap": {"bar": "missed, with an error in a change of 23%, against a bar of 9% and 39% for predicting no change", "least_change_taken_as_resolved": "26%"}, "mean bond length": {"bar": "missed, with an error in a change of 2.7% among films, against a bar of 2% and 22% for predicting no change", "least_change_taken_as_resolved": "4%"}, "mean coordination number": {"bar": "missed, with an error in a change of 13% (15% among films), against a bar of 10% and 69% for predicting no change", "least_change_taken_as_resolved": "17%"}}}, "atoms_in_the_cell": {"Al": 22, "Ca": 14, "O": 59, "Si": 6}, "density_g_per_cm3": 2.859, "youngs_modulus_gpa": 102.861, "mean_coordination": 4.81, "mean_bond_length_angstrom": 2.019, "formation_energy_ev_per_atom": -3.258, "static_dielectric_constant": 8.45, "refractive_index": 1.653, "tauc_gap_ev": 5.68, "bulk_modulus_gpa": 82.684, "shear_modulus_gpa": 39.786, "electronic_dielectric_constant": 2.687, "hse06_gap_between_levels_at_gamma_ev": 5.33, "failures": [], "structure_from_the_learned_potential": {"cubic_cell_side_angstrom": 10.974, "positions_angstrom": {"Al": [[8.774, 5.292, 3.79], [9.472, 10.082, 0.058], [3.252, 4.626, 5.375], [9.904, 7.528, 5.241], [4.189, 1.397, 9.322], [2.696, 4.16, 8.216], [6.049, 0.974, 6.627], [5.263, 2.604, 1.077], [9.208, 2.193, 10.421], [9.845, 6.846, 1.859], [2.783, 2.55, 3.132], [6.348, 5.292, 5.72], [10.485, 3.401, 2.46], [1.956, 8.409, 6.472], [7.27, 3.204, 3.334], [1.381, 8.809, 2.126], [9.676, 9.723, 3.216], [7.947, 3.572, 7.863], [5.424, 0.929, 3.733], [1.676, 10.794, 0.002], [7.438, 6.93, 7.43], [10.972, 2.827, 8.01]], "Ca": [[7.782, 4.893, 0.341], [1.68, 5.768, 2.375], [3.693, 9.726, 8.279], [9.409, 1.921, 5.462], [5.481, 9.161, 5.022], [1.953, 7.662, 10.24], [10.959, 5.799, 7.421], [4.668, 10.173, 0.932], [0.263, 10.833, 8.166], [6.945, 8.243, 2.23], [1.133, 3.064, 10.895], [4.318, 6.588, 7.405], [2.522, 1.222, 5.948], [7.393, 10.496, 9.012]], "O": [[2.195, 0.913, 3.563], [8.174, 6.326, 2.432], [0.087, 7.265, 9.22], [0.398, 10.159, 2.826], [9.935, 3.164, 0.776], [6.311, 7.066, 6.025], [2.444, 9.569, 0.979], [3.499, 7.989, 5.523], [2.014, 10.136, 6.764], [8.078, 3.318, 9.623], [0.49, 1.726, 6.767], [3.222, 5.751, 4.035], [8.939, 8.931, 9.782], [0.467, 7.685, 5.995], [4.793, 0.655, 5.398], [10.46, 5.283, 2.632], [6.916, 10.332, 6.379], [9.064, 10.455, 4.7], [9.389, 5.894, 5.308], [9.851, 8.019, 3.555], [6.227, 7.758, 8.602], [4.787, 4.741, 6.105], [5.004, 7.679, 3.359], [6.453, 8.816, 0.146], [6.894, 1.755, 4.147], [10.667, 1.871, 9.448], [2.894, 6.043, 0.534], [3.718, 5.254, 9.171], [6.782, 3.254, 1.65], [1.038, 4.046, 8.81], [0.44, 7.574, 1.371], [1.496, 3.46, 2.251], [1.269, 1.083, 1.13], [7.172, 5.076, 7.295], [5.666, 10.342, 2.984], [9.62, 3.645, 7.273], [8.92, 9.624, 1.674], [8.577, 0.568, 10.606], [4.352, 3.899, 0.376], [9.2, 10.807, 7.336], [2.571, 7.834, 8.001], [4.438, 2.042, 2.589], [2.778, 0.294, 9.704], [0.184, 10.129, 10.463], [9.226, 6.668, 0.14], [8.658, 8.355, 6.282], [7.24, 2.188, 7.002], [4.186, 8.492, 10.096], [5.264, 0.475, 8.206], [8.774, 6.619, 8.497], [5.051, 1.318, 10.873], [3.422, 2.588, 8.323], [2.283, 5.055, 6.758], [9.02, 3.501, 3.55], [5.56, 6.257, 10.772], [7.022, 4.717, 4.242], [2.306, 7.948, 3.256], [10.633, 1.68, 3.195], [2.886, 3.106, 4.737]], "Si": [[8.506, 9.979, 6.173], [3.588, 7.332, 3.998], [9.545, 7.407, 9.685], [0.867, 0.768, 2.685], [5.646, 7.824, 10.147], [4.12, 5.361, 10.748]]}}, "structure_relaxed_by_dft": {"cubic_cell_side_angstrom": 10.961, "positions_angstrom": {"Al": [[8.765, 5.28, 3.789], [9.463, 10.061, 0.047], [3.239, 4.62, 5.37], [9.884, 7.518, 5.239], [4.174, 1.394, 9.311], [2.689, 4.166, 8.21], [6.039, 0.976, 6.63], [5.262, 2.604, 1.076], [9.194, 2.192, 10.416], [9.831, 6.842, 1.867], [2.787, 2.554, 3.132], [6.339, 5.282, 5.706], [10.479, 3.397, 2.466], [1.952, 8.394, 6.462], [7.27, 3.185, 3.327], [1.38, 8.801, 2.121], [9.657, 9.716, 3.211], [7.934, 3.576, 7.853], [5.422, 0.926, 3.734], [1.673, 10.785, 10.953], [7.44, 6.934, 7.403], [10.96, 2.822, 8.005]], "Ca": [[7.782, 4.888, 0.341], [1.678, 5.768, 2.355], [3.706, 9.712, 8.245], [9.395, 1.917, 5.475], [5.481, 9.145, 5.011], [1.95, 7.672, 10.221], [10.942, 5.791, 7.418], [4.659, 10.154, 0.935], [0.276, 10.819, 8.156], [6.939, 8.221, 2.214], [1.122, 3.078, 10.886], [4.313, 6.579, 7.393], [2.511, 1.208, 5.938], [7.374, 10.479, 9.008]], "O": [[2.206, 0.908, 3.542], [8.161, 6.309, 2.431], [0.092, 7.23, 9.215], [0.394, 10.146, 2.821], [9.919, 3.167, 0.78], [6.305, 7.057, 6.002], [2.441, 9.569, 0.98], [3.498, 7.974, 5.521], [2.009, 10.12, 6.752], [8.071, 3.319, 9.612], [0.492, 1.721, 6.761], [3.207, 5.738, 4.024], [8.931, 8.914, 9.76], [0.457, 7.678, 5.995], [4.787, 0.656, 5.396], [10.448, 5.278, 2.644], [6.902, 10.32, 6.389], [9.052, 10.43, 4.704], [9.369, 5.884, 5.314], [9.821, 8.008, 3.553], [6.23, 7.772, 8.572], [4.776, 4.734, 6.095], [5.002, 7.662, 3.348], [6.456, 8.828, 0.133], [6.901, 1.734, 4.144], [10.661, 1.873, 9.447], [2.91, 6.069, 0.538], [3.716, 5.256, 9.16], [6.789, 3.239, 1.642], [1.032, 4.048, 8.801], [0.437, 7.564, 1.373], [1.495, 3.458, 2.254], [1.257, 1.087, 1.115], [7.158, 5.074, 7.28], [5.65, 10.326, 2.984], [9.609, 3.637, 7.265], [8.917, 9.602, 1.661], [8.575, 0.564, 10.592], [4.361, 3.908, 0.383], [9.195, 10.793, 7.342], [2.572, 7.827, 7.991], [4.444, 2.05, 2.596], [2.764, 0.284, 9.672], [0.188, 10.099, 10.444], [9.213, 6.663, 0.15], [8.636, 8.334, 6.293], [7.234, 2.186, 6.998], [4.184, 8.49, 10.071], [5.257, 0.479, 8.204], [8.756, 6.594, 8.494], [5.019, 1.316, 10.869], [3.407, 2.591, 8.319], [2.277, 5.067, 6.753], [9.016, 3.492, 3.552], [5.569, 6.263, 10.744], [7.015, 4.697, 4.234], [2.302, 7.946, 3.257], [10.626, 1.68, 3.199], [2.859, 3.099, 4.744]], "Si": [[8.491, 9.964, 6.18], [3.584, 7.319, 3.991], [9.533, 7.389, 9.674], [0.868, 0.766, 2.675], [5.651, 7.83, 10.117], [4.127, 5.369, 10.735]]}}, "run_times": ["melt and quench on the learned potential PET-MAD-S 1.6 (with VASP's single points, to correct its pressure), 6 runs (100 to 103 atoms): 6,328 to 8,104 s each on 4 vCPUs (AMD EPYC).", "r²SCAN+rVV10 relaxation in VASP, 6 runs (100 to 103 atoms): 251 to 559 s each on 16 vCPUs (AMD EPYC, Intel Xeon).", "r²SCAN response to a field in VASP, 4 runs (100 to 103 atoms): 1,422 to 1,645 s each on 16 vCPUs (AMD EPYC).", "r²SCAN+rVV10 force constants in VASP, 4 runs (100 to 103 atoms): 692 to 1,077 s each on 16 vCPUs (AMD EPYC, Intel Xeon).", "r²SCAN+rVV10 elastic constants in VASP, 6 runs (100 to 103 atoms): 770 to 1,241 s each on 16 vCPUs (AMD EPYC, Intel Xeon).", "HSE06 levels in VASP, 4 runs (100 to 103 atoms): 126 to 193 s each on 16 vCPUs (AMD EPYC, Intel Xeon).", "r²SCAN optical spectrum in VASP, 4 runs (100 to 103 atoms): 624 to 842 s each on 16 vCPUs (AMD EPYC)."]}